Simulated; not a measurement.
{"formula": "Ca2MgPd3Sn4", "space_group": "P-4m2", "property": "electric field gradients and quadrupole couplings", "method": {"name": "r²SCAN", "program": "our DFT code", "known_error": "In our tests on 74 crystals, 83 quadrupole couplings of various elements lay typically 10% from the measured ones, and within 25% four times in five, though small ones can be far off."}, "notes": ["The gradients are for atoms at rest. Vzz is the tensor's principal value of largest size. A coupling is the size of eQVzz/h, for the isotope's tabulated quadrupole moment Q (Stone, IAEA, INDC(NDS)-0833, 2021). A site's number counts its element's sites in the structure's order.", "Spin–orbit coupling is left out, which can move the gradients at and beside Sn. In our tests it moved some heavy elements' by next to nothing, and Bi's in Bi₂Se₃ by over half."], "caution": "Some of these results are doubtful; see the notes after them.", "structure": {"cell": {"a": 4.437, "c": 11.645}, "sites": [["Ca", "2g", 0, 0.5, 0.2532], ["Mg", "1a", 0, 0, 0], ["Pd", "1b", 0.5, 0.5, 0], ["Pd", "2g", 0, 0.5, 0.6306], ["Sn", "1c", 0.5, 0.5, 0.5], ["Sn", "1d", 0, 0, 0.5], ["Sn", "2g", 0, 0.5, 0.8554]], "relaxed_in": "r²SCAN", "starting_structure": "a calculated one from the Alexandria database"}, "values": {"sites": {"Ca": {"Vzz_1e21_V_per_m2": 1.38, "asymmetry": 0.06, "isotope": "43Ca", "quadrupole_coupling_size_MHz": 1.37, "highest_NQR_line_MHz": 0.292}, "Mg": {"Vzz_1e21_V_per_m2": -0.25, "asymmetry": 0.0, "Vzz_axis": "along c", "isotope": "25Mg", "quadrupole_coupling_size_MHz": 1.18, "highest_NQR_line_MHz": 0.355}, "Pd1": {"Vzz_1e21_V_per_m2": null}, "Pd2": {"Vzz_1e21_V_per_m2": -3.38, "asymmetry": 0.22, "isotope": "105Pd", "quadrupole_coupling_size_MHz": 54.0, "highest_NQR_line_MHz": 16.0}, "Sn1": {"Vzz_1e21_V_per_m2": -9.37, "asymmetry": 0.0}, "Sn2": {"Vzz_1e21_V_per_m2": -9.72, "asymmetry": 0.0}, "Sn3": {"Vzz_1e21_V_per_m2": 5.87, "asymmetry": 0.39}}}, "ground_state": {"method": "r²SCAN", "program": "our DFT code", "energy_above_hull_meV_per_atom": 81, "magnetic_order": "none"}, "notes_on_the_results": {"notes": ["In 10²¹ V/m², Vzz comes out as −0.49 (asymmetry 0.00) at Pd1. That isn't given as a value, since it changes much with the k-points.", "At Mg, a coarser mesh of k-points changes the gradient by 6%.", "The gradient at Pd2 is what is left of large parts that cancel. In our repeats of gradients over 0.3 × 10²¹ V/m² that passed our other checks, our DFT code's and VASP's sizes differed by over a quarter at 3 of 36 sites of Pd and 12 of 55 of Pt.", "At Ca, Pd2, Sn1, Sn2 and Sn3, a coarser mesh of k-points may change the gradient by up to a quarter, or by 0.04 × 10²¹ V/m² where it is small."]}, "run_times": {"this_property": ["Our DFT code, r²SCAN single point with electric field gradients (10 atoms, 1,690 k-points): 27 s on 16 vCPUs (AMD EPYC).", "Our DFT code, r²SCAN single point with electric field gradients (10 atoms, 784 k-points): 80 s on 4 vCPUs (Intel Xeon).", "Together these used 13 vCPU-minutes."]}}